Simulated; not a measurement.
{"property": "migration barrier, by several methods", "host": "ZrSiO4", "host_structure": "zircon-type", "defect": "interstitial Al", "charge": 3, "unpaired_electrons": 0, "definition": "The highest point of the lowest path that was found on which the guest can travel without end in at least one direction, counted from the defect's lowest form (a form is a relaxed local minimum), at a fixed charge and spin. As for diffusion in equilibrium, the path needn't pass through that form, though a guest that starts there has to get out of it first. The guest may take a host atom's site while that atom stays beside it (within 3.3 Å for the lowest form, unless the path has a lower one, and about 4.7 Å on the way, or 0.3 Å more in the larger cell). It leaves out the energy to form the defect, and any trapping at others. That path is r²SCAN's, for travel along [0 0 1]. A rough first look in r²SCAN tried the charges +3 and +1. This one was taken as the lowest of those over part of the gap. It needn't be the stable one at a given Fermi level.", "in_every_method": "The structures are r²SCAN's, in fixed supercells on the host's r²SCAN lattice, and the other methods' values are at those. A method shares the doubts of those that it builds on. There is no zero-point, thermal or spin–orbit term, and the two functionals have no added dispersion term. The values are for supercells with no spin polarisation, and a state with opposite moments on two parts of the defect can be lower. A charged cell has a uniform background, and no correction, which would nearly cancel in a barrier.", "check_against_measurements": "The only measured barriers of interstitials in oxides were of H, Li and He in TiO₂, SnO₂ and In₂O₃. The methods agreed far better with each other than with those. The search can miss a lower form or path, which no later method would mend, and a measured barrier can include trapping or be along a harder direction.", "methods": [{"method": "r²SCAN", "program": "dft", "how": "Plane-wave PAW DFT, on the host's r²SCAN lattice, with the supercell fixed and all atoms free. Forms were relaxed from many starts and joined by climbing-image elastic bands, in r²SCAN at 420 eV, in 96 sites with one mean-value k-point. The search then went on from its low forms and hops in 324 sites with the Γ point. In all it took 77 relaxations and 46 bands in r²SCAN. r²SCAN's barrier is from single points on the deciding structures, at 520 eV with one mean-value k-point. Those runs were made earlier, and aren't among the times below.", "known_error": "It missed 5 measured barriers in oxides by 0.42 eV on average (at worst 1.16 too low).", "barrier_eV": 0.51}, {"method": "HSE06", "program": "dft", "how": "r²SCAN's value, plus the change from r²SCAN to HSE06 in self-consistent single points, in 96 sites at 520 eV with one mean-value k-point.", "known_error": "It missed 5 measured barriers in oxides by 0.44 eV on average (at worst 1.17 too low).", "barrier_eV": 0.51}, {"method": "RPA+ on r²SCAN's orbitals", "program": "dft", "how": "r²SCAN's value, plus the change from r²SCAN to exact exchange with random-phase correlation and a local short-range correction, evaluated once on r²SCAN's orbitals. That is for the whole cell of 96 sites at 500 eV, without the cores' correlation, at the one k-point (½, ½, 0).", "known_error": "It missed 5 measured barriers in oxides by 0.47 eV on average (at worst 1.16 too low). Another k-point moved its change by up to 0.24 eV in a test with a small gap, and by 0.03 or less in four others.", "barrier_eV": 0.53, "each_run_with_its_scf": ["18.8 minutes on 32 vCPUs, with 21 GiB", "21.0 minutes on 32 vCPUs, with 21 GiB"]}, {"method": "RPA+ on HSE06's orbitals", "program": "dft", "how": "HSE06's value, plus the change from HSE06 to exact exchange with random-phase correlation and a local short-range correction, evaluated once on HSE06's orbitals. That is for the whole cell of 96 sites at 500 eV, without the cores' correlation, at the one k-point (½, ½, 0).", "known_error": "It missed 5 measured barriers in oxides by 0.47 eV on average (at worst 1.16 too low). Other k-points moved its change by up to 0.05 eV in five hops in Si and Ge.", "barrier_eV": 0.52, "each_run_with_its_scf": ["24.4 minutes on 32 vCPUs, with 32 GiB", "22.9 minutes on 32 vCPUs, with 32 GiB"]}, {"method": "CCSD(T) embedded in RPA+", "program": "dft", "how": "The value in RPA+ on HSE06's orbitals, plus the change when coupled cluster with singles, doubles and perturbative triples replaces it for 56 electrons on and around 1 Al, 7 O and 2 Si, in the same cell and at the same k-point. It keeps about 8 to 11 virtual natural orbitals for each occupied one, with an MP2 correction for more. The rest of the crystal stays in RPA+.", "known_error": "It missed 5 measured barriers in oxides by 0.46 eV on average (at worst 1.13 too low). A larger region or more virtual orbitals moved it by up to 0.03 eV in five simple closed-shell hops.", "barrier_eV": 0.52, "each_run_with_its_scf_and_rpa": ["71.0 minutes on 32 vCPUs, with 34 GiB", "51.3 minutes on 32 vCPUs, with 34 GiB"]}], "warnings_in_those_runs": {"correlation_precision": "With these settings, the correlated method runs partly below double precision."}, "structures": {"about": "r²SCAN's places in the smaller cell, in Å, of the atoms near the change, at the minimum and then at the saddle, where like atoms are paired by nearness. The saddle needn't lie beside the minimum, so the arrows needn't show a single hop, and an atom's periodic image may be nearer to the guest than the place that is shown. A star marks CCSD(T)'s region.", "unit_cell_ang": [[6.624, 0.0, 0.0], [0.0, 6.624, 0.0], [0.0, 0.0, 5.988]], "supercell_ang": [[-6.624, 6.624, 5.988], [6.624, -6.624, 5.988], [6.624, 6.624, -5.988]], "atoms": ["Al* 0.00 0.00 0.00 → -0.07 0.09 -0.75", "O* 0.25 -1.78 -0.31 → 0.26 -1.56 -0.27", "O* -1.51 0.39 -1.12 → -1.72 0.41 -1.23", "O* 1.29 0.34 -1.43 → 1.41 0.43 -1.69", "O* 0.25 1.78 0.31 → 0.28 1.57 0.19", "O* -1.51 -0.39 1.12 → -1.74 -0.42 1.09", "O* 1.29 -0.34 1.43 → 1.54 -0.42 1.78", "Si* 1.57 1.80 -0.74 → 1.66 1.81 -0.75", "Si* 1.57 -1.80 0.74 → 1.57 -1.69 0.79", "O* -0.61 -1.72 -2.66 → -0.58 -1.58 -2.59", "Zr -1.97 -1.85 -0.84 → -2.03 -1.88 -0.75", "Zr -1.97 1.85 0.84 → -1.95 1.76 0.84", "Si -1.75 1.63 -2.23 → -1.84 1.72 -2.28", "Zr 1.52 -1.74 -2.28 → 1.60 -1.79 -2.33", "O -0.55 1.68 -3.31 → -0.57 1.69 -3.28", "O -0.61 1.72 2.66 → -0.61 1.66 2.64", "Zr 1.52 1.74 2.28 → 1.53 1.66 2.31", "Si -1.75 -1.63 2.22 → -1.80 -1.62 2.22", "O 2.73 1.81 0.36 → 2.75 1.75 0.38", "O 2.73 -1.81 -0.36 → 2.69 -1.72 -0.36"]}, "run_times": ["r²SCAN single point, in the DFT code, 2 runs (97 atoms): 9 to 11 s each on 16 vCPUs (AMD EPYC).", "HSE06 single point, in the DFT code, 2 runs (97 atoms): 47 to 51 s each on 16 vCPUs (AMD EPYC).", "RPA+ single point on r²SCAN's orbitals, in the DFT code, 2 runs (97 atoms): 1,127 to 1,261 s each on 32 vCPUs (AMD EPYC).", "RPA+ single point on HSE06's orbitals, in the DFT code, 2 runs (97 atoms): 1,372 to 1,462 s each on 32 vCPUs (AMD EPYC).", "CCSD(T) within RPA+ single point on HSE06's orbitals, in the DFT code, 2 runs (97 atoms): 3,080 to 4,260 s each on 32 vCPUs (AMD EPYC)."]}